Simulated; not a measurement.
{"formula": "Mn2Pd9Bi", "space_group": "P4/mmm", "property": "electric field gradients and quadrupole couplings", "method": {"name": "r²SCAN", "program": "our DFT code", "known_error": "In our tests on 74 crystals, none a known magnet or with a U, 83 quadrupole couplings lay typically 10% from the measured ones, but small ones can be far off, and in four salts with nearly degenerate d orbitals Fe's Mössbauer splittings were mostly 1.6 to 3 times too large."}, "notes": ["The gradients are for atoms at rest. Vzz is the tensor's principal value of largest size. A coupling is the size of eQVzz/h, for the isotope's tabulated quadrupole moment Q (Stone, IAEA, INDC(NDS)-0833, 2021, and for Bi arXiv:2503.19488). A site's number counts its element's sites in the structure's order. The gradients are calculated with harder PAW data than usual, which can change the gradients at elements other than Bi by about a tenth.", "Spin–orbit coupling is left out, which can move the gradients at and beside Bi. In our tests it moved some heavy elements' by next to nothing, and Bi's in Bi₂Se₃ by over half.", "The gradients are those of the magnetic state, whose order, uneven filling of the orbitals or slight distortion can give a site a gradient or an asymmetry that the structure's symmetry forbids. Where it makes a site's atoms differ, the largest is given. An NQR line leaves out the hyperfine field of that order, which would split it.", "The remaining notes are on the crystal's structure and ground state.", "r²SCAN can give a metal moments that are too large, or that the real one lacks, and can choose the wrong order."], "caution": "Some of these results are doubtful; see the notes after them.", "values": {"sites": {"Mn": {"Vzz_1e21_V_per_m2": 0.03}, "Pd1": {"Vzz_1e21_V_per_m2": -8.35, "asymmetry": 0.0, "isotope": "105Pd", "quadrupole_coupling_size_MHz": 133, "highest_NQR_line_MHz": 40.0}, "Pd2": {"Vzz_1e21_V_per_m2": -2.3, "asymmetry": 0.03, "isotope": "105Pd", "quadrupole_coupling_size_MHz": 36.7, "highest_NQR_line_MHz": 11.0}, "Pd3": {"Vzz_1e21_V_per_m2": -1.84, "asymmetry": 0.0, "isotope": "105Pd", "quadrupole_coupling_size_MHz": 29.3, "highest_NQR_line_MHz": 8.8}, "Pd4": {"Vzz_1e21_V_per_m2": -5.83, "asymmetry": 0.09, "isotope": "105Pd", "quadrupole_coupling_size_MHz": 93.0, "highest_NQR_line_MHz": 27.9}, "Bi": {"Vzz_1e21_V_per_m2": 6.26, "asymmetry": 0.0, "Vzz_axis": "along c", "isotope": "209Bi", "quadrupole_coupling_size_MHz": 63.9, "highest_NQR_line_MHz": 10.6}}}, "structure": {"cell": {"a": 3.981, "c": 11.837}, "sites": [["Mn", "2g", 0, 0, 0.3416], ["Pd", "1c", 0.5, 0.5, 0], ["Pd", "2e", 0, 0.5, 0.5], ["Pd", "2h", 0.5, 0.5, 0.3385], ["Pd", "4i", 0, 0.5, 0.1784], ["Bi", "1a", 0, 0, 0]], "relaxed_in": "r²SCAN", "starting_structure": "a calculated one from the Alexandria database"}, "ground_state": {"method": "r²SCAN", "program": "our DFT code", "energy_above_hull_meV_per_atom": 6, "magnetic_order": "ferromagnetic", "kind_of_order_is_decided_in_this_method": false}, "notes_on_the_results": {"notes": ["By Löwdin's projections, Bi's p orbital along the axis of Vzz holds 1.01 electrons, and the two across it 1.01 each on average. These counts move charge from anions to cations, so they compare only between sites with like neighbours, and to about 0.03 electron. In our tests an imbalance of under 0.2 electron followed the gradient poorly.", "The gradient at Pd1, Pd2, Pd3 and Pd4 is what is left of large parts that cancel. In our repeats of gradients over 0.3 × 10²¹ V/m² that passed our other checks, our DFT code's and VASP's sizes differed by over a quarter at 3 of 36 sites of Pd and 12 of 55 of Pt.", "At Mn, Pd1, Pd2, Pd3 and Pd4, a coarser mesh of k-points may change the gradient by up to a quarter, or by 0.04 × 10²¹ V/m² where it is small.", "At Mn the asymmetry comes out as 0.00, and 55Mn's coupling and highest NQR line as 0.212 and 0.064 MHz. Only Vzz is given as a value, and it shows only that the gradient is near zero, since in a metal so small a one may be mostly the k-mesh's noise.", "The remaining notes are on the crystal's structure and ground state.", "The magnetic order is undecided, since the lowest states are too close to rank with confidence."]}, "run_times": {"this_property": ["Our DFT code, r²SCAN single point with electric field gradients, 2 runs (12 atoms, spin-polarised, 800 eV cutoff): 68 s (486 k-points) and 1.8 min (1,014 k-points) on 16 vCPUs (AMD EPYC).", "Our DFT code, r²SCAN single point (12 atoms, 648 k-points, spin-polarised): 43 s on 16 vCPUs (AMD EPYC).", "Together these used 58 vCPU-minutes."]}}